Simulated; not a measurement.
{"material": "amorphous SiO₂/largely crystalline HfO₂ with an oxide layer of 75% Mg and 25% Ba", "family": "dipole layers between amorphous silica and largely crystalline hafnia", "design": {"dopant": "Mg", "codopant": "Ba", "share": 25}, "added_cations_1e14_per_cm2": {"Ba": 1.81, "Mg": 5.44}, "method": "Learned potentials made this structure. NEP89 quenched the two films, and PET-MAD relaxed them, and then, with every mass set to 25 u, melted the middle of the stack at 5000 K, held it at 3200 K for 4.5 ps, cooled it to 1400 K in 9 ps and then to 100 K, and relaxed it. r²SCAN at 500 eV (PAW, Γ point, dipole correction) then relaxed it for up to 12 steps, towards 0.12 eV/Å. Atoms tagged 0 stayed where the potentials put them, and those tagged 2 moved as one body. The undoped stacks' and crystalline oxides' values were calculated beforehand in the DFT code, with the same PAW files. A threshold shift is the vacuum step of a blank, which is the same stack with a layer of HfO₂, less this stack's.", "check_against_measurements": "This method missed its check: for six elements, differences between mean shifts were 0.32 V off, where 0.25 was allowed and predicting no change gives 0.44. That supports a large change's direction, and not its size. The other quantities are unchecked. No measured shift was compared for Ba.", "limits": "There is no silicon channel, gate metal or fixed charge, and the layer was put at the interface by hand. The potentials have no explicit long-range electrostatics. PET-MAD's energies favour large dipoles more than r²SCAN's do, so it probably exaggerates differences between layers. The slab's free faces can set its gap. The melt's height is fixed by an assumed volume for each oxide, which the added thickness mostly repeats.", "note": "This is one small glass. Its step scatters from glass to glass by 0.6 to 1.2 V, depending on the layer, so only the mean of many is a prediction. A state's shares are as the DFT code divides it among the atoms, and another division would give other shares.", "zero_of_the_shifts": "The blank only adds HfO₂ to HfO₂, which should shift nothing, yet its vacuum step lies 0.26 ± 0.05 V from that of the stack with no layer, for an unknown cause. So the zero of these shifts is unsure by about that much, and those from the blank were mostly more negative than the measured ones.", "threshold_shift_of_all_cells_V": {"mean": -0.705, "standard_error": 0.079, "cells": 128, "mean_from_the_stack_with_no_layer": -0.441}, "r2SCAN": {"vacuum_step_hafnia_less_silica_eV": -1.614, "slab_gap_eV": 3.145, "highest_filled_state_shares": {"O": 0.94, "Si": 0.04, "Hf": 0.0, "Mg": 0.01, "Ba": 0.01}, "lowest_empty_state_shares": {"O": 0.45, "Si": 0.0, "Hf": 0.5, "Mg": 0.04, "Ba": 0.01}, "threshold_shift_V": 0.56, "largest_force_left_eV_per_angstrom": 0.097, "dopants": {"Ba": {"effective_coordination_number": 6.4, "oxygen_bond_angstrom": 2.762, "share_of_its_oxygens_on_Si": 0.33, "share_of_its_oxygens_on_Hf": 0.8}, "Mg": {"effective_coordination_number": 3.97, "oxygen_bond_angstrom": 1.998, "share_of_its_oxygens_on_Si": 0.62, "share_of_its_oxygens_on_Hf": 0.62}}, "Si_O_Si_bridges": 40, "oxygens_on_one_Si": 17, "O_O_bonds": 0}, "structure_from_the_learned_potentials": {"cell_angstrom": [10.5, 10.5, 29.0], "elements": "O Si O O O Si Si Si Si O O Si O O Si O O Si O O O Si O O O O O Si Si Si O O O O O Si O Si O Si O O O Si Si O O O Si Si O O Si O Si O O O O O O Si O O Si O O O O O O Si Hf O O Hf O Hf O Hf O O Hf O Hf O O O O O Hf Hf Hf O O Hf O O O Hf O Hf O Hf O O O O Hf Hf Hf Hf O Hf O O O Hf O O O O O Hf O Hf O O O O Hf O O O O Hf O O O O O Hf O O O O O O Mg Mg Mg Mg O Ba Mg O O Ba O Mg", "tags": "0001011010000111101011011110001101000101110000011001111010000110010101112222112111222211111122212211222211112211122221122121221111122111212222111111111111111111", "positions_angstrom": [[9.705, 2.914, 5.572], [5.353, 4.503, 6.983], [2.316, 9.972, 6.097], [6.166, 3.624, 10.925], [0.91, 6.389, 7.912], [8.141, 3.304, 16.071], [5.852, 8.979, 11.092], [0.956, 6.766, 6.313], [0.974, 8.463, 11.316], [6.154, 0.969, 8.178], [7.594, 1.298, 6.01], [10.492, 2.656, 8.722], [0.578, 3.699, 7.627], [8.358, 7.628, 10.944], [4.935, 2.606, 11.329], [1.448, 7.327, 10.236], [2.583, 10.446, 10.364], [9.18, 1.547, 6.348], [5.037, 10.261, 10.612], [6.654, 5.392, 6.603], [8.953, 4.834, 12.068], [4.528, 6.704, 13.031], [1.204, 1.643, 9.1], [3.956, 7.219, 14.442], [8.832, 4.803, 15.685], [5.614, 1.732, 12.502], [9.642, 2.389, 12.709], [7.882, 5.614, 7.609], [3.874, 9.891, 6.633], [2.011, 6.292, 9.098], [10.266, 7.963, 12.324], [6.214, 8.428, 9.613], [5.508, 2.968, 6.466], [1.08, 4.217, 12.107], [10.183, 0.298, 5.999], [0.75, 9.684, 6.562], [4.953, 0.424, 5.93], [7.355, 7.328, 9.734], [9.308, 1.839, 7.947], [2.55, 4.612, 11.53], [0.23, 9.736, 10.569], [3.581, 3.377, 11.782], [0.666, 5.363, 5.49], [6.073, 1.426, 6.612], [3.725, 6.947, 6.795], [9.153, 5.271, 6.764], [5.13, 4.514, 8.604], [2.344, 4.934, 9.925], [10.016, 3.707, 11.76], [10.303, 4.247, 6.305], [4.221, 5.457, 6.338], [9.996, 3.284, 10.143], [1.254, 0.048, 9.538], [6.743, 3.329, 15.225], [6.325, 4.6, 9.696], [3.804, 10.355, 8.197], [4.962, 8.036, 12.053], [2.442, 7.147, 5.86], [4.506, 8.368, 6.558], [0.769, 9.697, 8.195], [0.193, 8.203, 6.096], [8.747, 8.713, 12.286], [8.054, 7.886, 13.55], [7.91, 7.113, 8.259], [4.909, 0.551, 9.147], [2.131, 8.726, 12.394], [7.689, 4.542, 8.83], [4.547, 1.963, 9.877], [3.37, 6.848, 8.392], [3.306, 5.874, 12.275], [6.527, 6.063, 10.401], [2.756, 0.536, 15.06], [0.826, 6.539, 23.072], [0.817, 2.537, 21.503], [0.826, 5.062, 21.688], [4.324, 1.285, 23.084], [7.853, 9.096, 17.403], [2.846, 5.246, 17.99], [2.575, 5.389, 23.504], [9.581, 10.265, 17.497], [6.156, 3.833, 19.868], [1.079, 3.885, 17.853], [6.073, 3.949, 21.977], [6.076, 0.137, 23.51], [0.822, 1.282, 23.083], [7.822, 10.316, 21.689], [2.793, 1.381, 19.17], [9.546, 9.785, 15.519], [6.731, 7.128, 15.843], [9.174, 2.082, 15.782], [2.216, 10.244, 18.145], [4.102, 7.968, 19.354], [7.824, 6.538, 23.074], [4.32, 7.786, 21.496], [0.824, 10.317, 21.682], [5.597, 1.25, 15.175], [2.572, 2.579, 23.458], [7.819, 2.539, 21.498], [2.482, 9.088, 19.852], [7.545, 8.937, 15.304], [6.076, 7.828, 23.451], [7.823, 1.287, 23.082], [4.325, 10.314, 21.695], [2.574, 3.947, 21.982], [9.821, 6.34, 18.628], [4.21, 9.572, 18.068], [5.711, 9.66, 15.944], [3.844, 0.108, 13.928], [6.073, 9.2, 21.979], [9.573, 9.203, 21.968], [9.874, 1.008, 14.174], [0.986, 2.589, 19.359], [5.907, 5.844, 13.24], [4.324, 6.533, 23.079], [2.567, 7.831, 23.449], [9.566, 2.583, 23.46], [7.819, 7.788, 21.489], [10.25, 5.166, 17.176], [2.623, 3.828, 19.87], [9.575, 5.394, 23.502], [4.323, 5.062, 21.688], [9.232, 10.237, 12.749], [9.574, 7.834, 23.439], [6.22, 10.238, 18.105], [4.32, 2.535, 21.499], [2.572, 9.2, 21.974], [6.347, 1.407, 16.977], [2.279, 9.851, 16.13], [4.371, 6.772, 17.716], [8.11, 3.603, 17.697], [4.411, 2.673, 19.338], [9.575, 0.139, 23.499], [6.074, 5.387, 23.502], [5.999, 8.738, 19.729], [7.3, 0.399, 14.383], [7.709, 2.474, 19.359], [2.569, 0.137, 23.503], [8.338, 0.654, 18.822], [7.823, 5.066, 21.686], [0.826, 7.788, 21.485], [6.071, 2.58, 23.453], [9.572, 3.951, 21.983], [0.555, 1.101, 18.041], [2.538, 6.521, 19.454], [5.883, 1.256, 19.478], [3.663, 1.587, 15.906], [1.43, 6.042, 16.619], [9.594, 3.307, 19.86], [7.629, 6.122, 12.262], [4.853, 7.813, 16.06], [3.366, 10.14, 12.066], [6.78, 5.386, 14.959], [1.323, 0.977, 14.39], [7.298, 6.432, 18.975], [7.393, 0.872, 12.492], [0.428, 9.035, 18.263], [7.186, 9.56, 11.789], [1.322, 7.8, 14.56], [4.247, 3.886, 17.803], [0.822, 7.47, 19.462]]}, "structure_after_r2SCAN": {"cell_angstrom": [10.5, 10.5, 29.0], "elements": "O Si O O O Si Si Si Si O O Si O O Si O O Si O O O Si O O O O O Si Si Si O O O O O Si O Si O Si O O O Si Si O O O Si Si O O Si O Si O O O O O O Si O O Si O O O O O O Si Hf O O Hf O Hf O Hf O O Hf O Hf O O O O O Hf Hf Hf O O Hf O O O Hf O Hf O Hf O O O O Hf Hf Hf Hf O Hf O O O Hf O O O O O Hf O Hf O O O O Hf O O O O Hf O O O O O Hf O O O O O O Mg Mg Mg Mg O Ba Mg O O Ba O Mg", "tags": "0001011010000111101011011110001101000101110000011001111010000110010101112222112111222211111122212211222211112211122221122121221111122111212222111111111111111111", "positions_angstrom": [[9.705, 2.914, 5.572], [5.353, 4.503, 6.983], [2.316, 9.972, 6.097], [6.149, 3.622, 10.921], [0.91, 6.389, 7.912], [7.887, 3.315, 15.851], [5.822, 8.984, 11.052], [0.956, 6.766, 6.313], [0.927, 8.461, 11.279], [6.154, 0.969, 8.178], [7.594, 1.298, 6.01], [10.492, 2.656, 8.722], [0.578, 3.699, 7.627], [8.32, 7.64, 10.906], [4.9, 2.625, 11.316], [1.432, 7.325, 10.223], [2.574, 10.411, 10.338], [9.18, 1.547, 6.348], [5.049, 10.296, 10.608], [6.654, 5.392, 6.603], [8.936, 4.878, 12.009], [4.403, 6.738, 12.934], [1.204, 1.643, 9.1], [3.8, 7.242, 14.331], [8.533, 4.829, 15.409], [5.578, 1.768, 12.513], [9.459, 2.38, 12.59], [7.882, 5.614, 7.609], [3.874, 9.891, 6.633], [2.011, 6.292, 9.098], [10.208, 7.952, 12.266], [6.164, 8.427, 9.573], [5.508, 2.968, 6.466], [1.03, 4.154, 12.078], [10.183, 0.298, 5.999], [0.75, 9.684, 6.562], [4.953, 0.424, 5.93], [7.315, 7.334, 9.707], [9.308, 1.839, 7.947], [2.487, 4.585, 11.489], [0.199, 9.747, 10.545], [3.546, 3.382, 11.767], [0.666, 5.363, 5.49], [6.073, 1.426, 6.612], [3.725, 6.947, 6.795], [9.153, 5.271, 6.764], [5.13, 4.514, 8.604], [2.295, 4.906, 9.888], [9.951, 3.713, 11.708], [10.303, 4.247, 6.305], [4.221, 5.457, 6.338], [9.96, 3.296, 10.107], [1.241, 0.048, 9.526], [6.492, 3.33, 14.998], [6.323, 4.598, 9.69], [3.804, 10.355, 8.197], [4.856, 8.098, 11.996], [2.442, 7.147, 5.86], [4.506, 8.368, 6.558], [0.769, 9.697, 8.195], [0.193, 8.203, 6.096], [8.702, 8.716, 12.233], [7.995, 7.886, 13.495], [7.91, 7.113, 8.259], [4.909, 0.551, 9.147], [2.06, 8.728, 12.378], [7.689, 4.542, 8.83], [4.533, 1.969, 9.867], [3.37, 6.848, 8.392], [3.221, 5.885, 12.173], [6.488, 6.073, 10.376], [2.644, 0.651, 14.94], [0.498, 6.602, 22.83], [0.49, 2.6, 21.262], [0.498, 5.125, 21.446], [3.996, 1.348, 22.842], [7.627, 9.136, 17.268], [2.532, 5.312, 17.77], [2.248, 5.452, 23.262], [9.299, 10.356, 17.371], [5.836, 3.904, 19.625], [0.761, 3.954, 17.616], [5.745, 4.011, 21.736], [5.748, 0.2, 23.268], [0.494, 1.345, 22.841], [7.494, 10.379, 21.447], [2.475, 1.473, 18.981], [9.373, 9.86, 15.403], [6.542, 7.146, 15.772], [8.981, 2.148, 15.587], [1.941, 10.336, 17.966], [3.804, 8.044, 19.13], [7.496, 6.601, 22.832], [3.992, 7.849, 21.254], [0.496, 10.38, 21.44], [5.475, 1.312, 14.913], [2.245, 2.642, 23.216], [7.491, 2.601, 21.256], [2.188, 9.17, 19.638], [7.372, 8.968, 15.186], [5.748, 7.891, 23.21], [7.495, 1.35, 22.84], [3.997, 10.376, 21.453], [2.246, 4.01, 21.74], [9.529, 6.408, 18.333], [3.922, 9.634, 17.853], [5.518, 9.671, 15.801], [3.736, 0.207, 13.815], [5.746, 9.263, 21.738], [9.245, 9.266, 21.726], [9.806, 1.048, 14.074], [0.663, 2.682, 19.126], [5.797, 5.906, 13.128], [3.996, 6.596, 22.837], [2.24, 7.894, 23.207], [9.238, 2.646, 23.218], [7.492, 7.851, 21.247], [9.949, 5.217, 16.898], [2.298, 3.932, 19.623], [9.247, 5.456, 23.26], [3.995, 5.125, 21.447], [9.207, 10.232, 12.683], [9.246, 7.896, 23.197], [5.947, 10.294, 17.867], [3.992, 2.597, 21.257], [2.244, 9.262, 21.732], [6.375, 1.409, 16.716], [2.072, 9.968, 15.95], [4.122, 6.81, 17.544], [7.867, 3.692, 17.458], [4.088, 2.766, 19.095], [9.247, 0.202, 23.258], [5.746, 5.45, 23.26], [5.702, 8.817, 19.506], [7.139, 0.341, 14.216], [7.392, 2.543, 19.102], [2.241, 0.199, 23.261], [8.081, 0.709, 18.737], [7.495, 5.128, 21.444], [0.498, 7.85, 21.243], [5.743, 2.642, 23.211], [9.244, 4.013, 21.741], [0.274, 1.192, 17.823], [2.214, 6.617, 19.204], [5.54, 1.354, 19.148], [3.59, 1.637, 15.813], [1.149, 6.086, 16.381], [9.27, 3.4, 19.628], [7.596, 6.134, 12.246], [4.666, 7.847, 15.927], [3.354, 10.059, 12.011], [6.548, 5.419, 14.862], [1.243, 1.178, 14.268], [6.996, 6.52, 18.674], [7.406, 0.925, 12.364], [0.154, 9.123, 18.083], [7.161, 9.561, 11.734], [1.135, 7.903, 14.52], [3.933, 3.958, 17.549], [0.494, 7.518, 19.226]]}, "run_times": ["melt and quench of 2 cells with the learned potential PET-MAD, 64 runs (160 atoms): 1,922 to 4,741 s each on 4 vCPUs (AMD EPYC, Intel Xeon).", "r²SCAN relaxation, 128 runs (160 atoms): 96 to 1,049 s each on 16 vCPUs (AMD EPYC, Intel Xeon).", "HSE06 single point, 4 runs (160 atoms): 416 to 700 s each on 16 vCPUs (AMD EPYC, Intel Xeon)."]}